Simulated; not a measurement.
{"material": "amorphous SiO₂/largely crystalline HfO₂ with an oxide layer of 75% Pa and 25% Nb", "family": "dipole layers between amorphous silica and largely crystalline hafnia", "design": {"dopant": "Nb", "codopant": "Pa", "share": 75}, "added_cations_1e14_per_cm2": {"Nb": 1.81, "Pa": 5.44}, "method": "Learned potentials made this structure. NEP89 quenched the two films, and PET-MAD relaxed them, and then, with every mass set to 25 u, melted the middle of the stack at 5000 K, held it at 3200 K for 4.5 ps, cooled it to 1400 K in 9 ps and then to 100 K, and relaxed it. r²SCAN at 500 eV (PAW, Γ point, dipole correction) then relaxed it for up to 12 steps, towards 0.12 eV/Å. Atoms tagged 0 stayed where the potentials put them, and those tagged 2 moved as one body. The undoped stacks' and crystalline oxides' values were calculated beforehand in the DFT code, with the same PAW files. A threshold shift is the vacuum step of a blank, which is the same stack with a layer of HfO₂, less this stack's.", "check_against_measurements": "This method missed its check: for six elements, differences between mean shifts were 0.32 V off, where 0.25 was allowed and predicting no change gives 0.44. That supports a large change's direction, and not its size. The other quantities are unchecked. No measured shift was compared for Nb. No measured shift was compared for Pa.", "limits": "There is no silicon channel, gate metal or fixed charge, and the layer was put at the interface by hand. The potentials have no explicit long-range electrostatics. PET-MAD's energies favour large dipoles more than r²SCAN's do, so it probably exaggerates differences between layers. The slab's free faces can set its gap. The melt's height is fixed by an assumed volume for each oxide, which the added thickness mostly repeats.", "note": "This is one small glass. Its step scatters from glass to glass by 0.6 to 1.2 V, depending on the layer, so only the mean of many is a prediction. A state's shares are as the DFT code divides it among the atoms, and another division would give other shares.", "zero_of_the_shifts": "The blank only adds HfO₂ to HfO₂, which should shift nothing, yet its vacuum step lies 0.26 ± 0.05 V from that of the stack with no layer, for an unknown cause. So the zero of these shifts is unsure by about that much, and those from the blank were mostly more negative than the measured ones. This layer's mean shift is negative from the blank and positive from the stack with no layer, so the calculation doesn't show which way it moves a threshold.", "threshold_shift_of_all_cells_V": {"mean": -0.155, "standard_error": 0.06, "cells": 128, "mean_from_the_stack_with_no_layer": 0.11}, "r2SCAN": {"vacuum_step_hafnia_less_silica_eV": -2.225, "slab_gap_eV": 2.368, "highest_filled_state_shares": {"O": 0.92, "Si": 0.03, "Hf": 0.01, "Nb": 0.0, "Pa": 0.05}, "lowest_empty_state_shares": {"O": 0.12, "Si": 0.0, "Hf": 0.01, "Nb": 0.01, "Pa": 0.86}, "threshold_shift_V": 0.222, "largest_force_left_eV_per_angstrom": 0.225, "dopants": {"Nb": {"effective_coordination_number": 4.19, "oxygen_bond_angstrom": 1.896, "share_of_its_oxygens_on_Si": 0.33, "share_of_its_oxygens_on_Hf": 0.33}, "Pa": {"effective_coordination_number": 5.58, "oxygen_bond_angstrom": 2.187, "share_of_its_oxygens_on_Si": 0.3, "share_of_its_oxygens_on_Hf": 0.57}}, "Si_O_Si_bridges": 42, "oxygens_on_one_Si": 12, "O_O_bonds": 0}, "structure_from_the_learned_potentials": {"cell_angstrom": [10.5, 10.5, 31.0], "elements": "O O Si O Si Si Si O O O O Si O O O O O O O Si O Si O Si O Si Si O O Si O Si O O O O O Si O O Si O Si Si O O Si O O O O Si Si O O O Si O Si O O O O O O O O Si O Si Si O Hf O O Hf O Hf O O Hf O Hf O O O O O Hf Hf O O Hf O O O O Hf O O Hf O O O O O O O Hf Hf O O O O Hf O Hf O Hf Hf O O Hf Hf Hf O O Hf O O Hf O Hf O O O O Hf O Hf O O O O O O Nb O O O O O Pa O Nb O O O Pa O O Pa O Pa Pa O O O O Pa O O", "tags": "0111000110110110100101010110110110111100010001011111101100011000100111012211111112222121122112112121121111221221212222211222112122222111221121211111111111111111111111111111", "positions_angstrom": [[1.367, 3.552, 9.451], [2.374, 6.156, 12.908], [6.832, 4.942, 9.997], [7.624, 3.902, 10.97], [2.68, 0.043, 7.656], [1.785, 3.06, 7.955], [7.221, 2.867, 6.34], [4.107, 9.49, 13.426], [8.818, 8.939, 11.292], [1.906, 1.447, 7.888], [6.204, 9.111, 11.709], [4.84, 8.544, 12.347], [5.672, 4.278, 9.043], [2.528, 0.909, 12.438], [5.235, 7.216, 13.142], [3.459, 10.0, 9.002], [4.628, 4.744, 13.187], [0.466, 3.497, 7.03], [2.461, 7.602, 8.982], [0.951, 1.266, 12.574], [6.526, 1.433, 5.938], [3.752, 0.568, 13.414], [8.234, 2.994, 7.692], [7.472, 9.798, 10.999], [9.153, 5.465, 6.962], [5.725, 5.786, 12.6], [6.699, 1.301, 12.916], [6.089, 9.77, 7.172], [7.433, 0.824, 11.537], [0.038, 6.62, 18.206], [8.081, 5.749, 9.28], [10.426, 9.15, 11.252], [0.484, 2.413, 11.544], [5.876, 3.805, 6.553], [0.708, 1.674, 14.145], [0.81, 7.916, 11.76], [5.889, 5.869, 10.971], [1.259, 3.749, 11.04], [10.291, 7.312, 8.275], [7.688, 7.738, 7.75], [4.943, 3.433, 7.863], [3.646, 8.623, 16.276], [8.811, 6.591, 8.083], [9.366, 3.856, 6.81], [3.839, 0.305, 6.508], [3.793, 8.339, 11.127], [5.399, 0.698, 6.905], [2.556, 3.751, 12.032], [9.95, 0.827, 16.606], [3.35, 0.966, 14.966], [9.587, 3.345, 15.995], [0.901, 6.414, 12.266], [7.889, 3.985, 12.587], [5.242, 8.067, 8.962], [9.379, 3.833, 13.122], [2.438, 4.242, 14.756], [3.756, 8.474, 9.534], [8.5, 3.417, 5.42], [6.584, 8.789, 8.34], [5.078, 1.281, 12.862], [1.132, 9.659, 15.343], [1.533, 9.385, 7.359], [3.312, 3.668, 7.653], [7.314, 9.8, 9.389], [10.245, 6.295, 13.362], [0.505, 9.265, 9.752], [5.182, 1.82, 8.095], [8.262, 7.139, 16.15], [0.613, 5.241, 11.164], [3.018, 4.694, 13.303], [1.046, 8.33, 8.538], [0.144, 10.439, 12.181], [8.394, 9.591, 24.046], [4.896, 0.526, 25.573], [3.278, 1.475, 19.746], [9.846, 3.178, 17.996], [1.395, 7.417, 21.698], [4.921, 5.311, 20.231], [6.163, 1.573, 19.628], [9.245, 7.163, 17.43], [10.293, 2.767, 21.425], [10.141, 5.458, 23.764], [1.389, 4.339, 24.05], [3.144, 0.203, 23.761], [3.142, 5.45, 23.755], [8.417, 9.26, 21.897], [10.144, 0.208, 23.753], [2.84, 9.569, 20.555], [8.318, 5.249, 20.156], [6.644, 6.926, 25.146], [1.392, 0.525, 25.574], [1.19, 7.784, 18.083], [1.55, 0.345, 19.612], [1.389, 2.967, 25.524], [8.218, 9.629, 18.025], [4.838, 1.523, 21.851], [4.888, 2.968, 25.528], [6.499, 3.056, 18.101], [3.141, 2.924, 23.568], [1.108, 6.795, 15.467], [6.554, 2.617, 21.526], [8.391, 5.778, 25.58], [4.961, 6.681, 21.763], [9.938, 4.002, 19.907], [3.226, 4.201, 19.772], [6.58, 9.494, 20.135], [10.142, 8.181, 23.567], [6.642, 8.18, 23.563], [6.674, 7.948, 21.45], [10.143, 6.928, 25.152], [4.893, 5.777, 25.569], [4.905, 9.229, 21.954], [10.144, 2.932, 23.566], [8.345, 4.063, 21.908], [3.144, 6.923, 25.142], [3.143, 8.176, 23.559], [10.144, 1.675, 25.148], [6.644, 0.207, 23.756], [6.644, 1.673, 25.151], [3.066, 2.804, 21.372], [8.396, 1.575, 21.374], [8.394, 0.525, 25.574], [1.393, 9.59, 24.045], [3.143, 1.673, 25.152], [10.018, 7.93, 21.375], [4.834, 4.029, 21.894], [8.392, 8.22, 25.519], [3.277, 7.844, 21.446], [4.892, 8.218, 25.517], [8.395, 2.967, 25.521], [4.892, 4.335, 24.049], [6.644, 5.454, 23.758], [8.393, 4.342, 24.051], [10.438, 1.613, 19.387], [6.593, 6.65, 19.725], [8.342, 6.732, 21.624], [1.395, 8.218, 25.518], [4.894, 9.589, 24.045], [1.399, 3.968, 21.946], [4.756, 0.095, 20.394], [1.395, 5.777, 25.575], [4.625, 9.687, 18.519], [6.638, 2.928, 23.57], [8.23, 1.904, 18.22], [6.558, 4.017, 20.07], [0.568, 5.143, 17.71], [1.808, 8.182, 16.309], [5.196, 4.979, 18.085], [5.948, 9.562, 16.279], [7.188, 5.361, 13.106], [8.115, 4.406, 18.153], [6.331, 1.61, 16.578], [4.395, 0.386, 16.83], [4.308, 2.652, 17.45], [1.087, 1.021, 15.922], [6.688, 7.003, 16.642], [1.4, 1.46, 21.454], [2.102, 0.16, 17.562], [2.992, 4.276, 17.394], [7.295, 0.365, 14.08], [9.963, 6.613, 19.739], [10.338, 4.792, 14.802], [3.286, 6.229, 16.921], [7.857, 10.488, 16.058], [8.418, 0.19, 19.73], [7.042, 2.806, 13.272], [1.426, 2.675, 17.062], [8.458, 8.543, 15.389], [10.433, 9.545, 20.176], [5.056, 7.403, 17.751], [3.86, 7.066, 19.511], [8.58, 5.788, 15.38]]}, "structure_after_r2SCAN": {"cell_angstrom": [10.5, 10.5, 31.0], "elements": "O O Si O Si Si Si O O O O Si O O O O O O O Si O Si O Si O Si Si O O Si O Si O O O O O Si O O Si O Si Si O O Si O O O O Si Si O O O Si O Si O O O O O O O O Si O Si Si O Hf O O Hf O Hf O O Hf O Hf O O O O O Hf Hf O O Hf O O O O Hf O O Hf O O O O O O O Hf Hf O O O O Hf O Hf O Hf Hf O O Hf Hf Hf O O Hf O O Hf O Hf O O O O Hf O Hf O O O O O O Nb O O O O O Pa O Nb O O O Pa O O Pa O Pa Pa O O O O Pa O O", "tags": "0111000110110110100101010110110110111100010001011111101100011000100111012211111112222121122112112121121111221221212222211222112122222111221121211111111111111111111111111111", "positions_angstrom": [[1.367, 3.552, 9.451], [2.596, 6.211, 12.737], [6.859, 4.904, 10.005], [7.673, 3.881, 10.998], [2.68, 0.043, 7.656], [1.785, 3.06, 7.955], [7.221, 2.867, 6.34], [4.129, 9.336, 13.477], [8.887, 9.058, 11.349], [1.906, 1.447, 7.888], [6.243, 9.067, 11.721], [4.882, 8.467, 12.342], [5.672, 4.278, 9.043], [2.838, 1.006, 12.716], [5.329, 7.164, 13.153], [3.459, 10.0, 9.002], [4.728, 4.693, 13.262], [0.466, 3.497, 7.03], [2.461, 7.602, 8.982], [1.229, 1.206, 12.724], [6.526, 1.433, 5.938], [3.95, 0.411, 13.709], [8.234, 2.994, 7.692], [7.489, 9.801, 11.009], [9.153, 5.465, 6.962], [5.816, 5.731, 12.631], [6.96, 1.212, 13.161], [6.089, 9.77, 7.172], [7.444, 0.782, 11.668], [0.377, 6.196, 18.551], [8.081, 5.749, 9.28], [10.501, 9.161, 11.271], [0.812, 2.43, 11.771], [5.876, 3.805, 6.553], [0.884, 1.379, 14.342], [0.743, 7.833, 11.75], [5.932, 5.816, 11.006], [1.426, 3.742, 11.03], [10.291, 7.312, 8.275], [7.688, 7.738, 7.75], [4.943, 3.433, 7.863], [3.87, 8.126, 16.662], [8.811, 6.591, 8.083], [9.366, 3.856, 6.81], [3.839, 0.305, 6.508], [3.818, 8.337, 11.13], [5.399, 0.698, 6.905], [2.92, 3.882, 11.621], [10.186, 0.64, 16.825], [3.492, 0.624, 15.295], [10.064, 3.237, 16.317], [1.035, 6.384, 12.313], [7.984, 3.958, 12.615], [5.242, 8.067, 8.962], [9.478, 3.828, 13.167], [2.183, 4.068, 14.2], [3.756, 8.474, 9.534], [8.5, 3.417, 5.42], [6.584, 8.789, 8.34], [5.373, 1.065, 13.436], [1.293, 9.356, 15.589], [1.533, 9.385, 7.359], [3.312, 3.668, 7.653], [7.314, 9.8, 9.389], [10.591, 6.24, 13.597], [0.505, 9.265, 9.752], [5.182, 1.82, 8.095], [8.516, 6.745, 16.441], [0.668, 5.16, 11.295], [3.131, 4.682, 13.034], [1.046, 8.33, 8.538], [0.464, 10.401, 12.19], [8.682, 8.998, 24.417], [5.184, -0.067, 25.944], [3.566, 0.934, 20.063], [10.085, 2.727, 18.252], [1.669, 7.023, 22.056], [5.262, 4.799, 20.694], [6.483, 1.037, 19.977], [9.633, 6.561, 17.604], [10.569, 2.242, 21.753], [10.429, 4.866, 24.136], [1.677, 3.746, 24.421], [3.432, -0.39, 24.132], [3.43, 4.857, 24.126], [8.702, 8.727, 22.263], [10.432, -0.385, 24.124], [3.168, 9.022, 20.785], [8.62, 4.739, 20.53], [6.931, 6.333, 25.518], [1.679, -0.068, 25.945], [1.431, 7.45, 18.402], [1.814, -0.188, 19.9], [1.677, 2.374, 25.895], [8.401, 9.314, 18.224], [5.132, 0.94, 22.179], [5.176, 2.375, 25.899], [6.765, 2.596, 18.479], [3.429, 2.331, 23.939], [1.433, 6.453, 15.824], [6.851, 2.057, 21.896], [8.678, 5.185, 25.951], [5.237, 6.158, 22.189], [10.222, 3.495, 20.233], [3.53, 3.66, 20.255], [6.901, 8.986, 20.512], [10.43, 7.588, 23.938], [6.93, 7.586, 23.934], [6.977, 7.429, 21.824], [10.431, 6.336, 25.523], [5.181, 5.184, 25.94], [5.176, 8.692, 22.29], [10.432, 2.339, 23.937], [8.664, 3.508, 22.276], [3.431, 6.33, 25.514], [3.431, 7.583, 23.93], [10.432, 1.082, 25.519], [6.932, -0.386, 24.127], [6.932, 1.08, 25.522], [3.353, 2.191, 21.769], [8.691, 1.034, 21.678], [8.682, -0.068, 25.945], [1.68, 8.997, 24.416], [3.431, 1.08, 25.523], [10.28, 7.45, 21.726], [5.158, 3.454, 22.288], [8.68, 7.627, 25.891], [3.569, 7.34, 21.783], [5.18, 7.625, 25.888], [8.683, 2.374, 25.893], [5.18, 3.742, 24.42], [6.932, 4.861, 24.129], [8.681, 3.749, 24.423], [10.733, 1.104, 19.662], [6.878, 6.123, 20.161], [8.655, 6.194, 22.004], [1.683, 7.626, 25.889], [5.182, 8.996, 24.416], [1.686, 3.384, 22.311], [5.063, -0.461, 20.69], [1.683, 5.184, 25.946], [5.018, 9.153, 18.744], [6.926, 2.335, 23.942], [8.504, 1.487, 18.569], [6.882, 3.484, 20.461], [1.083, 4.742, 18.275], [1.998, 7.921, 16.607], [5.454, 4.496, 18.57], [6.086, 9.371, 16.227], [7.283, 5.33, 13.143], [8.384, 3.965, 18.484], [6.634, 1.191, 16.92], [4.629, -0.017, 17.136], [4.64, 2.193, 17.85], [1.337, 0.74, 16.089], [7.004, 6.679, 17.112], [1.672, 0.889, 21.762], [2.37, -0.31, 17.809], [3.251, 3.786, 18.066], [7.795, 0.356, 14.266], [10.188, 6.195, 20.038], [10.561, 4.606, 14.852], [3.705, 5.602, 17.196], [8.089, 10.181, 16.238], [8.693, -0.283, 19.999], [7.18, 2.772, 13.347], [1.86, 2.257, 17.312], [8.7, 8.217, 15.771], [10.669, 9.069, 20.484], [5.213, 6.87, 18.066], [4.111, 6.473, 19.898], [8.73, 5.523, 15.458]]}, "run_times": ["melt and quench of 2 cells with the learned potential PET-MAD, 64 runs (172 atoms): 2,257 to 5,533 s each on 4 vCPUs (AMD EPYC, Intel Xeon).", "r²SCAN relaxation, 128 runs (172 atoms): 308 to 2,374 s each on 16 vCPUs (AMD EPYC, Intel Xeon).", "HSE06 single point, 4 runs (172 atoms): 555 to 691 s each on 16 vCPUs (AMD EPYC)."]}